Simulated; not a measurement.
{"series": "Interstitials at the perfect 60° dislocation (In core) in InP", "what_changes": "the defect", "about": "These values are gathered from the members' own records, and the series may have further members that aren't given here. A pair of members is compared in the methods that have both. The methods disagree on it if two put it in opposite orders, each by more than any stated margin, and it's otherwise too close to tell if one is within that margin. Signs are counted likewise. A percentage is null where the mean size is within the margin. Agreement between methods doesn't show that they're right.", "quantities": [{"quantity": "the binding energy at the best place found, with the Fermi level at mid-gap unless a note says otherwise, in eV (positive for attraction)", "methods_and_checks": ["Plane-wave PAW DFT, on periodic arrays of dislocations 1 to 4 nm apart. r²SCAN relaxed the structures, and the other methods are single points. This kind of calculation missed its small check against measurements. In Si, r²SCAN binds neutral O 44% and neutral B 90% more strongly than measured, and neutral Au 53% more weakly, though measurements average over sites. A weaker check of sites, mostly against images of nitride alloys, passed with 9 of 10: in eight cases in GaN, AlN and diamond (four from one experiment) r²SCAN puts the solute on the observed side of the core, as its size alone would, and in GaN it picks the dislocation that gathers more Al, but not the one that gathers more Mg. Binding energies in other hosts, and the charge levels, are unchecked."], "members": [{"member": "H", "note": "Its charge is +1 at the core and +1 in the perfect crystal. Its record lists doubts.", "r²SCAN": 0.48, "HSE06": 0.55, "dielectric-dependent r²SCAN hybrid": 0.54}, {"member": "Li", "note": "Its charge is +1 at the core and +1 in the perfect crystal. Its record lists doubts.", "r²SCAN": -0.01, "HSE06": -0.01, "dielectric-dependent r²SCAN hybrid": -0.01}, {"member": "Be", "note": "Its charge is 0 at the core and +2 in the perfect crystal.", "r²SCAN": 0.79, "HSE06": 0.59, "dielectric-dependent r²SCAN hybrid": 0.72}, {"member": "O", "r²SCAN": 1.31, "HSE06": 1.16, "dielectric-dependent r²SCAN hybrid": 1.29}, {"member": "F", "note": "Its charge is +1 at the core and −1 in the perfect crystal. Its record lists doubts.", "r²SCAN": 0.74, "HSE06": 1.0, "dielectric-dependent r²SCAN hybrid": 0.79}, {"member": "Ni", "note": "Its charge is +1 at the core and +1 in the perfect crystal. Its record lists doubts.", "r²SCAN": 0.39, "HSE06": 0.21, "dielectric-dependent r²SCAN hybrid": 0.27}, {"member": "Cu", "note": "Its charge is +1 at the core and +1 in the perfect crystal. Its record lists doubts.", "r²SCAN": 0.11, "HSE06": 0.08, "dielectric-dependent r²SCAN hybrid": 0.12}], "agreement": {"margin": 0.03, "all methods": {"on_each_member's_sign": {"agree": 6, "disagree": 0, "too_close_to_tell": 1}, "on_each_pair's_order": {"agree": 20, "disagree": 1}}, "HSE06 against r²SCAN": {"on_each_member's_sign": {"agree": 6, "disagree": 0, "too_close_to_tell": 1}, "on_each_pair's_order": {"agree": 20, "disagree": 1}, "mean_difference": -0.0329, "mean_absolute_difference_as_percent_of_the_mean_size": 23.2, "mean_absolute_difference_in_changes_between_members_as_percent_of_their_mean_size": 35.8}, "dielectric-dependent r²SCAN hybrid against r²SCAN": {"on_each_member's_sign": {"agree": 6, "disagree": 0, "too_close_to_tell": 1}, "on_each_pair's_order": {"agree": 20, "disagree": 1}, "mean_difference": -0.0129, "mean_absolute_difference_as_percent_of_the_mean_size": 8.6, "mean_absolute_difference_in_changes_between_members_as_percent_of_their_mean_size": 14.3}}}]}